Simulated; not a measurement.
{"formula": "Li2Mg2(SO4)3", "space_group": "Pbcn", "property": "Bader charges", "method": {"name": "r²SCAN, with Bader's analysis of the density", "program": "our DFT code", "known_error": "In our tests on over 100 crystals, our DFT code's and VASP's mean charges of an element differed by 0.01 e in the median, and by about 0.3 e at most, in perchlorates, where our DFT code's match a calculation with all the electrons."}, "notes": ["A Bader charge is not an oxidation state: in a salt it's usually smaller, and in an alloy it also counts how the atoms share the space.", "Our own script averages the atoms' charges, and gives any maximum of the density on a bond between two like atoms of a non-metal or metalloid to those atoms.", "The remaining notes are on the crystal's structure and ground state.", "The gap in r²SCAN is typically 20 to 30% too narrow, by our tests."], "values": {"mean_charges_e": {"Li": 0.91, "Mg": 1.8, "S": 4.15, "O": -1.49}, "mean_basin_volumes_Å3": {"Li": 3.2, "Mg": 4.7, "S": 3.4, "O": 16.4}}, "structure": {"cell": {"a": 12.143, "b": 8.56, "c": 8.707}, "sites": [["Li", "8d", 0.1808, 0.2146, 0.2233], ["Mg", "8d", 0.1106, 0.2542, 0.5417], ["S", "4c", 0, 0.4528, 0.25], ["S", "8d", 0.1484, 0.1049, 0.8953], ["O", "8d", 0.0353, 0.1483, 0.9305], ["O", "8d", 0.0629, 0.4535, 0.6412], ["O", "8d", 0.0786, 0.3491, 0.332], ["O", "8d", 0.16, 0.0672, 0.3925], ["O", "8d", 0.1819, 0.1671, 0.7432], ["O", "8d", 0.2226, 0.1697, 0.015]], "relaxed_in": "r²SCAN", "starting_structure": "a measured one from the Crystallography Open Database"}, "ground_state": {"method": "r²SCAN", "program": "our DFT code", "energy_above_hull_meV_per_atom": 0, "magnetic_order": "none"}, "run_times": {"this_property": ["Our DFT code, r²SCAN single point with Bader charges (76 atoms, 54 k-points): 61 s on 16 vCPUs (AMD EPYC)."]}}